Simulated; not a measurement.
{"formula": "Hg3Te2Br2", "space_group": "I2_13", "property": "band gap under pressure", "method": {"name": "r²SCAN+rVV10, from cells of slightly less and more volume with the shape and atoms relaxed, at 0 K", "program": "dft", "known_error": "In our tests of r²SCAN on nine mostly stiff crystals without moments, the gap's dE/d ln V was on average 1.0 eV from the measured one and its dE/dP 7 meV per GPa, though a soft crystal's error per GPa can be many times that."}, "notes": ["The slopes leave out spin–orbit coupling, which can change them.", "The remaining notes are on the crystal's structure and ground state.", "The gap in r²SCAN+rVV10 is typically 20 to 30% too narrow, by our tests."], "values": {"gap_slope_with_pressure_meV_per_GPa": -168, "gap_slope_with_log_volume_eV": 3.81, "least_direct_gap_slope_with_log_volume_eV": 3.14, "hydrostatic_bulk_modulus_GPa": 22.7}, "structure": {"cell": {"a": 9.574}, "sites": [["Hg", "12b", 0.3084, 0, 0.25], ["Te", "8a", 0.2794, 0.2794, 0.2794], ["Br", "8a", 0.0199, 0.0199, 0.0199]], "relaxed_in": "r²SCAN+rVV10", "starting_structure": "a measured one from the Crystallography Open Database"}, "ground_state": {"method": "r²SCAN+rVV10", "program": "dft", "energy_above_hull_meV_per_atom": 0, "band_gap_eV": 1.93, "band_gap_with_spin_orbit_eV": 1.86, "magnetic_order": "none"}, "notes_on_the_results": {"notes": ["With 2% less and more volume (steps of 0.02 in ln V), and the shape and atoms relaxed, the pressure changes by +0.48 and −0.43 GPa, which is a bulk modulus of 22.7 GPa.", "The r²SCAN+rVV10 gap changes by −75 meV when squeezed and by +77 meV when stretched, so dE/d ln V is 3.81 eV and dE/dP is −167.8 meV per GPa.", "The least direct gap changes by −62 meV when squeezed and by +64 meV when stretched, so its dE/d ln V is 3.14 eV and its dE/dP is −138.6 meV per GPa."]}, "run_times": {"this_property": ["r²SCAN+rVV10 relaxation in a fixed cell, 3 runs (14 atoms, 5×5×5 k-mesh): from 15 s (3 steps) to 22 s (5 steps) on 16 vCPUs (AMD EPYC), summing to 55 s.", "r²SCAN+rVV10 single point with band energies, 3 runs (14 atoms, 3×3×3 k-mesh, bands at 11 k-points): 17 to 18 s each on 4 vCPUs (AMD EPYC), summing to 52 s.", "Together these used 18 vCPU-minutes."]}}